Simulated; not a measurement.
{"formula": "Mn4N", "space_group": "Pm-3m", "property": "core-level shift in X-ray photoemission", "of": {"line": "Mn 2p", "reference": "ferromagnetic MnP, in space group 62"}, "method": {"name": "r²SCAN without spin–orbit coupling, with a core electron lifted to the Fermi level on one atom in a supercell of 40 atoms, and the valence electrons relaxed (ΔSCF). Our own script subtracts the reference crystal's result", "program": "VASP 6.6.1", "known_error": "Our only tests on magnets were ten lines of Fe, Co, Ni, NiO, Co₃Sn₂S₂, CuBi₂O₄ and VN (to which r²SCAN gives moments), of which divalent Cu's lay 1.5 eV below the measured one, and the others from 0.7 below to 0.4 above, while in ionic oxides without moments most lines were about 1 eV too high."}, "notes": ["A positive shift is a higher binding energy than the reference's. The initial-state part is from the level's depth in the ground state, and the screening part is positive where the hole is screened less well than in the reference. Satellites, vibrations and surfaces are left out.", "The level's depth is from the crystal's own cell, and the screening part from two runs of the supercell with the same settings, with the hole and without. There the hole's atom is a species of its own, and the others may have softer PAW files.", "The reference was calculated at its measured structure.", "The remaining notes are on the crystal's structure and ground state.", "r²SCAN can give a metal moments that are too large, or that the real one lacks, and can choose the wrong order.", "r²SCAN's large moments on Mn made several metals' volumes over 5% too large in our tests."], "caution": "Some of these results are doubtful; see the notes after them.", "structure": {"cell": {"a": 3.973}, "sites": [["Mn", "1a", 0, 0, 0], ["Mn", "3c", 0, 0.5, 0.5], ["N", "1b", 0.5, 0.5, 0.5]], "relaxed_in": "r²SCAN", "starting_structure": "a calculated one from the Materials Project"}, "values": {"binding_energy_shift_eV": null, "counted_from": "the Fermi level", "reference_counted_from": "the Fermi level"}, "ground_state": {"method": "r²SCAN", "program": "our DFT code", "energy_above_hull_meV_per_atom": 0, "magnetic_order": "ferrimagnetic"}, "notes_on_the_results": {"notes": ["Without any hole, VASP's electrons ended with other moments or a much narrower gap, and so not in the crystal's own state. These numbers are that other state's, and aren't counted as this crystal's values.", "These are the figures that aren't counted. Mn1: 638.96 eV, which is 0.26 higher than in ferromagnetic MnP: +0.85 from the level's depth in the ground state, and −0.59 from the screening of the hole. Mn2: 638.16 eV, which is 0.54 lower than in ferromagnetic MnP: −0.05 from the level's depth in the ground state, and −0.49 from the screening of the hole.", "The spins were started in the crystal's ferrimagnetic order. The calculated moment on Mn, if it is real, would split the line into a multiplet. That is left out, since the level is averaged over both spins, so a spectrum's tallest peak may lie elsewhere. The hole changes its atom's valence moment from 0.6 to 2.2 μB at Mn2. A real line then has satellites, and this is the energy of its best screened part.", "In the reference, the hole changes its atom's moment from 1.9 to 0.3 μB, which is part of the screening there.", "The remaining notes are on the crystal's structure and ground state.", "Learned potentials relaxed some other structures of this formula and put them higher, and DFT didn't calculate them, so one may still be lower."]}, "run_times": {"this_property": ["VASP, r²SCAN ground state with its core levels, 2 runs (spin-polarised): 61 s (5 atoms, 1,372 k-points) and 4.5 min (8 atoms, 896 k-points) on 16 vCPUs (Intel Xeon).", "VASP, r²SCAN ΔSCF core-level binding energy from a ground state and a core-hole run, 3 runs (spin-polarised): from 17 min (40 atoms, 54 k-points) to 39 min (32 atoms, 4×4×4 k-mesh) on 16 vCPUs (Intel Xeon), summing to 83 min.", "Together these used 24 vCPU-hours.", "Its runs, timed or not, include those on its reference."]}}